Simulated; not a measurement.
{"formula": "Fe3IrAl4", "space_group": "Pmmm", "property": "relaxed structure and formation energy", "method": {"name": "r²SCAN", "program": "dft", "known_error": "On magnetic metals in our tests, it missed measured formation enthalpies by 0.08 eV per atom and volumes by 2% on average. Its competing phases and elements may have used any of our builds. Put on one zero, their energies agreed within 0.13 meV per atom in nine of ten, but about one magnetic run in fifty ended in another state."}, "notes": ["A learned potential took the relaxation's first steps, and DFT finished it. No distortion of lower symmetry was looked for, except any that an order of spins or orbitals brings, so the crystal may be unstable against one.", "The values with spin–orbit coupling rest on a further run, with no atom moved and the spins started along c. All the others leave it out.", "The hull is built from a list of measured and predicted phases of these elements, in the same method. Most of those were relaxed by a learned potential and then loosely by DFT, which in a few left the potential's cell as it was.", "In our tests the cohesive energies of 22 transition metals missed by 0.4 eV per atom on average, and a compound carries its elements' errors in proportion.", "The states at the Fermi level are averaged over about 0.1 eV.", "A label such as Fe1 counts that element's sites, in the structure's order.", "The formation energy is relative to ferromagnetic bcc Fe, fcc Ir and fcc Al.", "Our list of phases has no other structure of this formula, so none was compared.", "r²SCAN puts the magnetic metals Cr, Fe and Co too low in energy beside many of their compounds, so one that has been made can seem unstable, most of all where that element is among its competing phases. In our tests, the formation energies of CoSb, Co₂P, Zr₂Co, HfCo₂, FeGe, FeSi and Cr₃Si lay about 0.1 to 0.2 eV per atom above measured ones, but those of Pt's alloys with Cr or Fe (CrPt₃, FePt, FePt₃ and Fe₃Pt) lay about as far below.", "r²SCAN can give a metal moments that are too large, or that the real one lacks, and can choose the wrong order."], "caution": "Some of these results are doubtful; see the notes after them.", "structure": {"cell": {"a": 2.828, "b": 4.256, "c": 8.512}, "sites": [["Fe", "1a", 0, 0, 0], ["Fe", "2r", 0, 0.5, 0.2473], ["Ir", "1c", 0, 0, 0.5], ["Al", "1f", 0.5, 0.5, 0], ["Al", "1h", 0.5, 0.5, 0.5], ["Al", "2s", 0.5, 0, 0.2482]], "relaxed_in": "r²SCAN", "before_relaxation": {"source": "a calculated one from the Alexandria database", "space_group": "Pmmm", "cell": {"a": 2.924, "b": 4.122, "c": 8.228}, "sites": [["Fe", "1a", 0, 0, 0], ["Fe", "2r", 0, 0.5, 0.245], ["Ir", "1c", 0, 0, 0.5], ["Al", "1f", 0.5, 0.5, 0], ["Al", "1h", 0.5, 0.5, 0.5], ["Al", "2s", 0.5, 0, 0.2408]]}}, "values": {"formation_energy_eV_per_atom": -0.396, "energy_above_hull_meV_per_atom": 88, "cohesive_energy_eV_per_atom": 4.83, "band_gap_eV": 0.0, "states_at_fermi_level_per_eV_per_atom": 0.52, "unenhanced_sommerfeld_coefficient_mJ_per_K2_per_mol_of_atoms": 1.22, "density_g_per_cm3": 7.58, "volume_Å3_per_atom": 12.81, "magnetic_order": "ferrimagnetic", "kind_of_order_is_decided_in_this_method": false, "net_moment_μB_per_formula_unit": 1.71, "formation_energy_with_spin_orbit_eV_per_atom": -0.39, "band_gap_with_spin_orbit_eV": 0.0, "states_at_fermi_level_with_spin_orbit_per_eV_per_atom": 0.53, "dimensions_of_bonding": 3, "is_polar": false, "nearest_neighbours_Å": {"Fe–Al": 2.54, "Ir–Al": 2.55}, "neighbours": {"Fe1": "8 Al (4 at 2.54 and 4 at 2.55 Å) and 6 Fe (2 at 2.83 and 4 at 2.99 Å)", "Fe2": "8 Al (2 at 2.54, 4 at 2.55 and 2 at 2.57 Å), 4 Fe (2 at 2.83 and 2 at 2.99 Å) and 2 Ir at 3.03 Å", "Ir": "8 Al (4 at 2.55 and 4 at 2.57 Å), 2 Ir at 2.83 Å and 4 Fe at 3.03 Å", "Al1": "8 Fe (4 at 2.54 and 4 at 2.55 Å) and 6 Al (2 at 2.83 and 4 at 3.00 Å)", "Al2": "4 Ir at 2.55 Å, 4 Fe at 2.57 Å and 6 Al (2 at 2.83 and 4 at 3.02 Å)", "Al3": "6 Fe (2 at 2.54 and 4 at 2.55 Å), 2 Ir at 2.57 Å and 6 Al (2 at 2.83, 2 at 3.00 and 2 at 3.02 Å)"}, "lowest_mixture_of_other_formulas": [{"formula": "Fe2Al", "space_group": "P-3m1", "share_of_atoms": 0.562, "formation_energy_eV_per_atom": -0.227, "structure_is_from": "Alexandria"}, {"formula": "Ir2Al5", "space_group": "P6_3/mmc", "share_of_atoms": 0.438, "formation_energy_eV_per_atom": -0.814, "structure_is_by_analogy": true}], "energy_above_that_mixture_meV_per_atom": 88}, "notes_on_the_results": {"notes": ["The magnetic order is undecided, since the lowest states are too close to rank with confidence."]}, "run_times": {"relaxation_and_ground_state": ["The learned potential PET-OMat, first guess at the structure, which DFT may not use (8 atoms): 9 s on 4 vCPUs (AMD EPYC).", "r²SCAN single point (8 atoms, 96 k-points, spin-polarised): 81 s on 4 vCPUs (AMD EPYC).", "r²SCAN relaxation, 4 runs (spin-polarised): from 11 s (8 atoms, 768 k-points, 5 steps) to 37 s (16 atoms, 224 k-points, 6 steps) on 16 vCPUs, summing to 94 s.", "r²SCAN single point, 18 runs (light settings): from 5 s (8 atoms, 288 k-points) to 39 s (16 atoms, 144 k-points, spin-polarised) on 4 vCPUs (AMD EPYC), summing to 4.2 min.", "r²SCAN single point, 14 runs (spin-polarised): from 8 s (16 atoms, 168 k-points, light settings) to 36 s (16 atoms, 384 k-points) on 16 vCPUs, summing to 4.2 min.", "r²SCAN single point with band energies (8 atoms, 768 k-points, bands at 350 k-points, spin-polarised): 10 s on 16 vCPUs (AMD EPYC).", "r²SCAN single point with density of states (8 atoms, 216 k-points, 1,728-point k-mesh for the density of states, spin-polarised): 10 s on 16 vCPUs (Intel Xeon).", "r²SCAN+SOC single point with density of states (8 atoms, 216 k-points, 1,728-point k-mesh for the density of states): 48 s on 16 vCPUs (AMD EPYC).", "Together these used 2.2 vCPU-hours."]}}